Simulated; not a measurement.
{"formula": "BaMg3Pd2", "space_group": "Cmcm", "property": "plasma frequency and Fermi velocity", "method": {"name": "r²SCAN", "program": "The DFT code and BoltzTraP2 26.3.1", "known_error": "In our tests on 28 metals, its plasma frequencies missed the measured ones by 13% in the median and were mostly too high, most of all in the magnets Fe and FeSn, at 1.7 and 2.6 times the measured."}, "notes": ["BoltzTraP2 interpolated the bands from 6144 irreducible k-points. The sums over the Fermi surface are at 300 K, without spin–orbit coupling. The plasma frequency is Drude's, unscreened. All electrons are taken to have one mean free path λ, which isn't calculated. Correlations that make electrons heavier are left out."], "values": {"plasma_frequency_eV": 3.09, "rms_fermi_velocity_1e5_m_per_s": 3.82, "resistivity_times_mean_free_path_1e-16_ohm_m2": 21.9, "lowest_plasma_frequency_eV": 2.86, "highest_plasma_frequency_eV": 3.26, "resistivity_times_mean_free_path_along_best_axis_1e-16_ohm_m2": 18.7, "resistivity_times_mean_free_path_along_worst_axis_1e-16_ohm_m2": 26.6}, "structure": {"cell": {"a": 11.194, "b": 8.561, "c": 5.868}, "sites": [["Ba", "4c", 0, 0.1482, 0.25], ["Mg", "4c", 0, 0.5534, 0.25], ["Mg", "8g", 0.203, 0.7743, 0.25], ["Pd", "8e", 0.3011, 0, 0]], "relaxed_in": "r²SCAN", "starting_structure": "a calculated one from the Alexandria database"}, "ground_state": {"method": "r²SCAN", "program": "dft", "energy_above_hull_meV_per_atom": 56, "magnetic_order": "none"}, "notes_on_the_results": {"notes": ["The plasma frequency is 3.26 eV along c, 3.13 along b and 2.86 along a, with a root mean square of 3.09. On their own k-mesh, these sums have 0.59 states per eV and atom at the Fermi level.", "The resistivity times λ is 18.7 × 10⁻¹⁶ Ω m² along c, 21.8 along b and 26.6 along a, with a harmonic mean of 21.9."]}, "run_times": {"this_property": ["r²SCAN single point with band energies, 16 runs (12 atoms, 180 k-points): from 13 s (bands at 58 k-points) to 55 s (bands at 1,229 k-points) on 16 vCPUs (AMD EPYC), summing to 7.7 min.", "BoltzTraP2, band interpolation and Boltzmann transport, 5 runs (12 atoms, 7 bands): from 3 s (58 irreducible k-points) to 32 s (2,253 irreducible k-points) on 4 vCPUs (AMD EPYC), summing to 50 s.", "BoltzTraP2, band interpolation and Boltzmann transport (12 atoms, 7 bands, 6,144 irreducible k-points): 4.7 min on 32 vCPUs (AMD EPYC).", "Together these used 4.6 vCPU-hours."]}}